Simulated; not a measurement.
{"formula": "BaSrO2", "space_group": "R-3m", "property": "refractive index and optical absorption", "method": {"name": "r²SCAN by independent particles, moved to HSE06's gap, without excitons, local fields, phonons or spin–orbit coupling", "program": "dft", "known_error": "In our tests on 54 crystals with direct gaps over 1.2 eV, it missed the refractive index measured below the gap by 3% on average, while Abbe numbers were about a quarter too high, and absorption near the edge was often only half the measured."}, "notes": ["The onsets share the error of HSE06's gap. In our tests on 150 semiconductors to which it gave 1 to 4 eV, HSE06 missed the measured gap by 0.3 eV on average, and was up to about 1 eV too narrow in ionic ones.", "Coordinates of k are in the reciprocal axes of the conventional cell.", "The remaining notes are on the crystal's structure and ground state.", "The gap in r²SCAN is typically 20 to 30% too narrow, by our tests."], "caution": "The crystal's structure or ground state is in some doubt; see the notes after the results.", "structure": {"cell": {"a": 3.775, "c": 18.623}, "sites": [["Ba", "3a", 0, 0, 0], ["Sr", "3b", 0, 0, 0.5], ["O", "6c", 0, 0, 0.2448]], "relaxed_in": "r²SCAN", "starting_structure": "a calculated one from the Materials Project"}, "values": {"refractive_index_at_long_wavelengths": 1.88, "electronic_permittivity": 3.55, "refractive_index_at_589_nm": 1.92, "refractive_index_at_589_nm_by_polarisation": {"across c": 1.92, "along c": 1.93}, "birefringence_at_long_wavelengths": 0.001, "birefringence_at_589_nm": 0.002, "abbe_number": 30, "onset_of_direct_absorption_at_1_per_μm_eV": 4.01, "onset_above_band_gap_eV": 0.02, "onset_of_direct_absorption_at_10_per_μm_eV": 4.76, "direct_absorption_at_589_nm_per_μm": 0, "efficiency_of_an_ideal_solar_cell_0.5_μm_thick_by_direct_absorption_percent": 0.0}, "ground_state": {"method": "r²SCAN", "program": "dft", "energy_above_hull_meV_per_atom": 23, "magnetic_order": "none"}, "notes_on_the_results": {"notes": ["Every transition is moved up by 0.97 eV, which makes the least direct gap 4.00 eV, as in HSE06. That is also its band gap.", "The transition across r²SCAN's least direct gap, at the zone-boundary point k = (0, 0.5, 1), is weak: its Kane energy 2|p|²/m is 0.59 eV, as a mean over polarisations (0.27 across c and 1.2 along c). No transition at that point up to 3.0 eV higher has a mean Kane energy of 1 eV.", "The polarisations' onsets lie close together: their spread, from where one reaches 1 per μm to where all do, is 0.02 eV.", "Up to 11 eV, the mean ε₂, smoothed, has peaks of 4.6 at 8.6 eV and 5.4 at 10.0 eV.", "The remaining notes are on the crystal's structure and ground state.", "Learned potentials relaxed some other structures of this formula and put them higher, and DFT didn't calculate them, so one may still be lower."]}, "run_times": {"this_property": ["HSE06 single point (4 atoms, 64 k-points): 5 s on 16 vCPUs (AMD EPYC).", "r²SCAN single point with independent-particle optics, 2 runs (4 atoms, 242 k-points): 3 s (1 k-point for the optics, 18 empty bands) and 46 s (26 empty bands) on 4 vCPUs (AMD EPYC).", "Together these used 4.6 vCPU-minutes."]}}